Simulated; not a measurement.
{"formula": "BaPbAl4O8", "space_group": "Imm2", "property": "band gap", "method": {"name": "HSE06, without phonons or spin–orbit coupling, but for the values that name the coupling", "program": "dft", "known_error": "In our tests on 56 compounds of Tl, Pb or Bi, HSE06 without spin–orbit coupling missed the measured gap by 0.5 eV on average, and was usually too wide."}, "notes": ["HSE06's band edges were sought on its k-mesh, at points where the ground state's bands lie at or near their edges, and where its own levels pointed to a narrower gap. So a place that symmetry doesn't fix is usually taken from those bands, and is only rough.", "The change that spin–orbit coupling makes to the gap is from HSE06 made self-consistent with it.", "In our tests on 16 gaps under 4 eV, HSE06 with the coupling was 0.2 eV narrower than measured on average, and it can be 1 eV narrower in an ionic crystal.", "Coordinates of k are in the reciprocal axes of the conventional cell."], "structure": {"cell": {"a": 8.387, "b": 9.204, "c": 5.088}, "sites": [["Ba", "2a", 0, 0, 0], ["Pb", "2b", 0, 0.5, 0.4438], ["Al", "8e", 0.2031, 0.335, 0.9668], ["O", "4c", 0.211, 0, 0.5719], ["O", "4d", 0, 0.3342, 0.0495], ["O", "8e", 0.2229, 0.3204, 0.6243]], "relaxed_in": "r²SCAN", "starting_structure": "a calculated one, made by putting other elements into a structure from the Materials Project or the Crystallography Open Database and relaxing it with the learned potential PET-OMat"}, "values": {"band_gap_eV": 5.67, "gap_type": "indirect", "valence_top_at": "near k = (0, 0.66, 0)", "conduction_bottom_at": "zone-boundary point k = (0.5, 0.5, 0)", "least_direct_gap_eV": 5.74, "least_direct_gap_at": "zone-boundary point k = (0.5, 0.5, 0)", "band_gap_with_spin_orbit_eV": 5.16, "gap_type_with_spin_orbit": "indirect, but nearly direct", "least_direct_gap_with_spin_orbit_eV": 5.19}, "ground_state": {"method": "r²SCAN", "program": "dft", "energy_above_hull_meV_per_atom": 17, "band_gap_eV": 4.87, "band_gap_with_spin_orbit_eV": 4.36, "magnetic_order": "none"}, "run_times": {"this_property": ["HSE06 single point with band energies, 2 runs (14 atoms, bands at 3 k-points): 13 s (24 k-points) and 14 s (32 k-points) on 16 vCPUs.", "HSE06+SOC single point with band energies (14 atoms, 24 k-points, bands at 3 k-points): 81 s on 16 vCPUs (Intel Xeon).", "Together these used 29 vCPU-minutes."]}}